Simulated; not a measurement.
{"formula": "Ag7AuF12", "space_group": "Immm", "property": "relaxed structure and formation energy", "method": {"name": "r²SCAN", "program": "dft", "known_error": "On oxides and halides in our tests, it missed measured formation enthalpies by 0.07 eV per atom and volumes by 1% on average. Its competing phases and elements may have used any of our builds. Put on one zero, their energies agreed within 0.13 meV per atom in nine of ten, but about one magnetic run in fifty ended in another state."}, "notes": ["A learned potential took the relaxation's first steps, and DFT finished it. No distortion of lower symmetry was looked for, except any that an order of spins or orbitals brings, so the crystal may be unstable against one.", "The values with spin–orbit coupling rest on a further run, with no atom moved and the spins started along c. All the others leave it out.", "The hull is built from a list of measured and predicted phases of these elements, in the same method. Most of those were relaxed by a learned potential and then loosely by DFT, which in a few left the potential's cell as it was.", "In our tests the cohesive energies of 22 transition metals missed by 0.4 eV per atom on average, and a compound carries its elements' errors in proportion.", "The states at the Fermi level are averaged over about 0.1 eV.", "A label such as Ag1 counts that element's sites, in the structure's order.", "The formation energy is relative to fcc Ag, fcc Au and F₂ molecules.", "Our list of phases has no other structure of this formula, so none was compared.", "Without a U, r²SCAN can turn an insulating oxide or halide with moments into a metal.", "r²SCAN can give a metal moments that are too large, or that the real one lacks, and can choose the wrong order."], "caution": "Some of these results are doubtful; see the notes after them.", "values": {"formation_energy_eV_per_atom": -1.196, "energy_above_hull_meV_per_atom": 60, "cohesive_energy_eV_per_atom": 2.9, "band_gap_eV": 0.0, "states_at_fermi_level_per_eV_per_atom": 0.2, "unenhanced_sommerfeld_coefficient_mJ_per_K2_per_mol_of_atoms": 0.47, "density_g_per_cm3": 6.35, "volume_Å3_per_atom": 15.43, "magnetic_order": "ferrimagnetic", "kind_of_order_is_decided_in_this_method": true, "net_moment_μB_per_formula_unit": 0.04, "formation_energy_with_spin_orbit_eV_per_atom": -1.199, "band_gap_with_spin_orbit_eV": 0.0, "states_at_fermi_level_with_spin_orbit_per_eV_per_atom": 0.22, "dimensions_of_bonding": 3, "is_polar": false, "nearest_neighbours_Å": {"Au–F": 1.96, "Ag–F": 2.08}, "neighbours": {"Ag1": "4 F at 2.08 Å [AgF₄ square, angles 86 to 94°]", "Ag2": "8 F (4 at 2.61 and 4 at 2.97 Å) [4 more F at 3.44 Å]", "Ag3": "4 F at 2.44 Å [AgF₄ square, angles 72 to 108°]", "Ag4": "6 F (2 at 2.22, 2 at 2.35 and 2 at 2.40 Å) [AgF₆ octahedron, angles 80 to 100°]", "Au": "4 F at 1.96 Å [AuF₄ square]", "F1": "4 Ag (2 at 2.22, 1 at 2.44 and 1 at 2.61 Å)", "F2": "1 Au at 1.96 Å and 2 Ag at 2.35 Å", "F3": "4 Ag (1 at 2.08, 2 at 2.40 and 1 at 2.97 Å)"}, "shortest_distances_of_other_pairs_Å": {"Ag–Ag": 3.69, "Ag–Au": 3.69}, "lowest_mixture_of_other_formulas": [{"formula": "Ag3F4", "space_group": "I-42d", "share_of_atoms": 0.7, "formation_energy_eV_per_atom": -1.241, "structure_is_by_analogy": true}, {"formula": "AgAuF4", "space_group": "I4/mcm", "share_of_atoms": 0.3, "formation_energy_eV_per_atom": -1.29, "structure_is_from": "the Materials Project"}], "energy_above_that_mixture_meV_per_atom": 60}, "structure": {"cell": {"a": 8.261, "b": 8.308, "c": 8.991}, "sites": [["Ag", "2a", 0, 0, 0], ["Ag", "2b", 0, 0.5, 0.5], ["Ag", "2c", 0.5, 0.5, 0], ["Ag", "8k", 0.25, 0.25, 0.25], ["Au", "2d", 0.5, 0, 0.5], ["F", "8l", 0, 0.2374, 0.3406], ["F", "8m", 0.3288, 0, 0.3491], ["F", "8n", 0.1845, 0.1709, 0]], "relaxed_in": "r²SCAN", "before_relaxation": {"source": "a calculated one from the Alexandria database", "space_group": "Im-3", "cell": {"a": 8.583}, "sites": [["Ag", "6b", 0, 0.5, 0.5], ["Ag", "8c", 0.25, 0.25, 0.25], ["Au", "2a", 0, 0, 0], ["F", "24g", 0, 0.1735, 0.3064]]}}, "notes_on_the_results": {"notes": ["The crystal's relaxation moved far from the starting structure.", "The crystal's relaxation began in space group Im-3 with 20 atoms in the primitive cell, and didn't keep that symmetry.", "Through their 4 F, Ag1 and Ag3 each share edges with 2 Ag, and corners with 8 Ag (Ag–F–Ag 105 to 111°). Through its 8 F, Ag2 shares edges with 12 Ag. Through its 6 F, Ag4 shares edges with 2 Ag, and corners with 10 Ag (Ag–F–Ag 105 to 139°) and 2 Au. Through its 4 F, Au shares corners with 8 Ag."]}, "run_times": {"relaxation_and_ground_state": ["The learned potential PET-MAD, first guess at the structure, which DFT may not use (20 atoms): 14 s on 4 vCPUs (AMD EPYC).", "r²SCAN single point, 13 runs (20 atoms): from 11 s (4×4×4 k-mesh, light settings) to 42 s (32 k-points, spin-polarised) on 4 vCPUs (Intel Xeon), summing to 5.2 min.", "r²SCAN single point, 7 runs (spin-polarised, light settings): from 11 s (20 atoms, 4×4×4 k-mesh) to 46 s (40 atoms, 32 k-points) on 16 vCPUs (Intel Xeon), summing to 2.2 min.", "r²SCAN relaxation, 5 runs (20 atoms): from 7 s (5×5×5 k-mesh, 7 steps) to 6.7 min (7×7×7 k-mesh, spin-polarised, 24 steps) on 16 vCPUs, summing to 8.0 min.", "r²SCAN single point with band energies, 3 runs (20 atoms, 7×7×7 k-mesh, spin-polarised): from 58 s (bands at 46 k-points) to 93 s (bands at 153 k-points) on 16 vCPUs (Intel Xeon), summing to 3.6 min.", "r²SCAN single point with density of states (20 atoms, 4×4×4 k-mesh, 8×8×8 k-mesh for the density of states, spin-polarised): 23 s on 16 vCPUs (Intel Xeon).", "r²SCAN+SOC single point with density of states (20 atoms, 4×4×4 k-mesh, 8×8×8 k-mesh for the density of states): 2.6 min on 16 vCPUs (Intel Xeon).", "Together these used 4.8 vCPU-hours."]}}